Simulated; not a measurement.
{"formula": "Al2S3", "space_group": "R-3c", "property": "spin–orbit splittings at the band edges", "method": {"name": "r²SCAN with spin–orbit coupling", "program": "dft", "known_error": "In our tests on 11 semiconductors with no atom heavier than tellurium, r²SCAN's split-off energies were typically 5% under the measured ones (in Carrier and Wei, arXiv:cond-mat/0403409), while its gaps are usually too narrow, and its spin splittings have had only one test against measurement (Sakano et al., arXiv:1205.3005)."}, "notes": ["The bands, and so the gap, were made self-consistent with spin–orbit coupling, with no atom moved.", "The crystal has an inversion, which with time reversal keeps every level twofold, so no band's spins are split.", "Coordinates of k are in the reciprocal axes of the conventional cell.", "The remaining notes are on the crystal's structure and ground state.", "A real form can lie above another if it is made at high pressure or temperature. DFT can also misrank two forms, as r²SCAN puts rutile above anatase, and hcp Co above bcc.", "The gap in r²SCAN is typically 20 to 30% too narrow, by our tests."], "caution": "The crystal's structure or ground state is in some doubt; see the notes after the results.", "values": {"r²SCAN_gap_without_the_coupling_eV": 2.88, "r²SCAN_gap_with_the_coupling_eV": 2.88, "valence_top_at": "near k = (0.12, 0.12, 0)", "conduction_bottom_at": "near k = (0, 0, 1.06)", "valence_spin_splitting_meV": 0, "valence_spin_splitting_coefficient_α_eV_Å": 0, "conduction_spin_splitting_meV": 0, "conduction_spin_splitting_coefficient_α_eV_Å": 0}, "measured": ["Measured on Al2S3 (wurtzite): band gap 4.1 eV (298 K).", "Measured on Al2S3 (P61): band gap 4.1 eV."], "structure": {"cell": {"a": 6.04, "c": 16.372}, "sites": [["Al", "12c", 0, 0, 0.1514], ["S", "18e", 0.3066, 0, 0.25]], "relaxed_in": "r²SCAN", "starting_structure": "a calculated one from the Materials Project"}, "ground_state": {"method": "r²SCAN", "program": "dft", "energy_above_hull_meV_per_atom": 38, "magnetic_order": "none"}, "notes_on_the_results": {"notes": ["Without the coupling, neither edge is a threefold level that lies clear of the other bands, so no split-off energy is given.", "The remaining notes are on the crystal's structure and ground state.", "The crystal lies 38 meV per atom above another structure of this formula, one from the Materials Project in space group I4_1/amd."]}, "run_times": {"this_property": ["r²SCAN+SOC single point with band energies (10 atoms, 4×4×4 k-mesh, with a search for the band edges over many further k-points): 5 s on 16 vCPUs (AMD EPYC)."]}}